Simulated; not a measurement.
{"formula": "Ba2Cu2ThTe5", "space_group": "C2/m", "property": "relaxed structure and formation energy", "method": {"name": "r²SCAN+rVV10", "program": "our DFT code"}, "notes": ["A learned potential took the relaxation's first steps, and DFT finished it. No distortion of lower symmetry was looked for, except any that an order of spins or orbitals brings, so the crystal may be unstable against one.", "The values with spin–orbit coupling rest on a further run, with no atom moved. All the others leave it out. In our tests on ThN and ThTe, the coupling raised the formation energy by 0.01 eV per atom in our DFT code, but by 0.06 and 0.03 in VASP.", "The hull is built from a list of measured and predicted phases of these elements, in the same method. Most of those were relaxed by a learned potential and then loosely by DFT, which in a few left the potential's cell as it was.", "In our tests the cohesive energies of 22 transition metals missed by 0.4 eV per atom on average, and a compound carries its elements' errors in proportion.", "In our tests the cohesive energies of Th to Cm missed by up to 1 eV per atom.", "A label such as Te1 counts that element's sites, in the structure's order.", "The formation energy is relative to bcc Ba, fcc Cu, fcc Th and trigonal Te.", "Our list of phases has no other structure of this formula, so none was compared.", "Thorium has no stable isotope, so this crystal is radioactive.", "r²SCAN+rVV10 puts Cu's and Ag's filled d levels too high, so such a compound's gap is typically 0.6 to 1.1 eV too narrow, and can close.", "With spin–orbit coupling a gap in r²SCAN+rVV10 is usually too narrow, so it needn't be nearer the real one than the gap without."], "caution": "Some of these results are doubtful; see the notes after them.", "values": {"formation_energy_eV_per_atom": -1.325, "energy_above_hull_meV_per_atom": 0, "cohesive_energy_eV_per_atom": 4.48, "band_gap_eV": 0.44, "gap_is_direct": false, "least_direct_gap_eV": 0.59, "density_g_per_cm3": 6.69, "volume_Å3_per_atom": 31.55, "magnetic_order": "none", "formation_energy_with_spin_orbit_eV_per_atom": -1.318, "band_gap_with_spin_orbit_eV": 0.27, "least_direct_gap_with_spin_orbit_eV": 0.54, "dimensions_of_bonding": 3, "is_polar": false, "nearest_neighbours_Å": {"Cu–Te": 2.61, "Th–Te": 3.1, "Ba–Te": 3.39}, "neighbours": {"Ba": "8 Te at 3.39 to 3.75 Å", "Cu": "4 Te (1 at 2.61, 2 at 2.64 and 1 at 2.65 Å) and 2 Th at 3.51 Å [CuTe₄ tetrahedron, angles 102 to 116°]", "Th": "6 Te (2 at 3.10 and 4 at 3.16 Å) and 4 Cu at 3.51 Å [ThTe₆ octahedron]", "Te1": "2 Cu at 2.65 Å (180° apart) and 4 Ba at 3.39 Å", "Te2": "2 Cu at 2.64 Å (116° apart), 1 Th at 3.10 Å and 3 Ba (2 at 3.51 and 1 at 3.75 Å)", "Te3": "1 Cu at 2.61 Å, 2 Th at 3.16 Å and 3 Ba (2 at 3.68 and 1 at 3.71 Å)"}, "lowest_mixture_of_other_formulas": [{"formula": "BaThTe4", "space_group": "P2_1", "share_of_atoms": 0.6, "formation_energy_eV_per_atom": -1.489, "structure_is_from": "our own calculations"}, {"formula": "BaTe", "space_group": "Fm-3m", "share_of_atoms": 0.2, "formation_energy_eV_per_atom": -2.114, "structure_is_from": "the Materials Project"}, {"formula": "Cu", "share_of_atoms": 0.2}], "energy_above_that_mixture_meV_per_atom": -9}, "structure": {"cell": {"a": 15.006, "b": 4.496, "c": 10.364, "beta": 115.52}, "sites": [["Ba", "4i", 0.1752, 0, 0.6955], ["Cu", "4i", 0.4508, 0, 0.7168], ["Th", "2a", 0, 0, 0], ["Te", "2d", 0, 0.5, 0.5], ["Te", "4i", 0.1501, 0, 0.3196], ["Te", "4i", 0.3764, 0, 0.0636]], "relaxed_in": "r²SCAN+rVV10", "before_relaxation": {"source": "a calculated one, made by putting other elements into a structure from the Materials Project or the Crystallography Open Database and relaxing it with the learned potential PET-OMat", "space_group": "C2/m", "cell": {"a": 15.181, "b": 4.544, "c": 10.439, "beta": 115.59}, "sites": [["Ba", "4i", 0.1747, 0, 0.6948], ["Cu", "4i", 0.4512, 0, 0.7192], ["Th", "2a", 0, 0, 0], ["Te", "2d", 0, 0.5, 0.5], ["Te", "4i", 0.1495, 0, 0.3187], ["Te", "4i", 0.3772, 0, 0.0618]]}}, "notes_on_the_results": {"notes": ["With a gap as narrow as this crystal's, r²SCAN+rVV10 can put the wrong valley lowest, as it does in Ge.", "Through its 8 Te, Ba shares faces with 2 Ba, edges with 5 Ba, 5 Cu and 3 Th, and corners with 2 Ba, 3 Cu and 3 Th. Through its 4 Te, Cu shares edges with 5 Ba and 2 Th, and corners with 3 Ba and 3 Cu (Cu–Te–Cu 116 to 180°). Through its 6 Te, Th shares edges with 6 Ba, 4 Cu and 2 Th, and corners with 6 Ba.", "The relaxed crystal is itself among the listed phases, one built by analogy with a form of Ba₂Cu₂ThSe₅.", "No moments survive from a start with parallel spins.", "The band gap is indirect, from Γ to the zone-boundary point k = (1, 0, 0). The least direct gap lies at the zone-boundary point k = (1, 0, 0). Here k is in the reciprocal axes of the conventional cell."], "on_the_method": {"known_error": "On compounds with a large volume per atom in our tests, it missed measured formation enthalpies by 0.06 eV per atom and volumes by 1.7% on average. Its competing phases and elements may have used any of our builds. Put on one zero, their energies agreed within 0.13 meV per atom in nine of ten, but about one magnetic run in fifty ended in another state."}}, "run_times": {"relaxation_and_ground_state": ["The learned potential PET-MAD, first guess at the structure, which DFT may not use (10 atoms): 10 s on 4 vCPUs (Intel Xeon).", "Our DFT code, r²SCAN+rVV10 single point (10 atoms, 36 k-points, spin-polarised): 5 s on 16 vCPUs (Intel Xeon).", "Our DFT code, r²SCAN+rVV10 single point, 3 runs (10 atoms): from 15 s (48 k-points) to 25 s (120 k-points) on 4 vCPUs (Intel Xeon), summing to 65 s.", "Our DFT code, r²SCAN+rVV10 relaxation (10 atoms, 81 k-points, 6 steps): 29 s on 4 vCPUs (Intel Xeon 6975P-C).", "Our DFT code, r²SCAN+rVV10 single point with band energies, 2 runs (10 atoms, 81 k-points): 12 s (bands at 10 k-points) and 56 s (bands at 125 k-points) on 4 vCPUs.", "Our DFT code, r²SCAN+rVV10+SOC single point with band energies, 2 runs (10 atoms, 48 k-points): 3 s (bands at 10 k-points) and 4 s (with a search for the band edges over many further k-points) on one H100 GPU.", "Together these used 13 vCPU-minutes and 7 s of an H100."]}}